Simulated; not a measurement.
{"property": "binding energies and charge levels of a defect pair", "host": "β-Ga₂O₃", "formula": "Ga2O3", "space_group": "C2/m", "defect": "C on a site of O next to Mg on a site of Ga", "symbol": "C_O–Mg_Ga", "method": "The defects' values and the gaps are calculated by DFT, and not measured. The main ones are the hybrid HSE06's, with PBE0's and r²SCAN's beside them where those were obtained. The program is the DFT code, a plane-wave PAW code, at 420 eV, with one mean-value k-point in each supercell. In every functional the cell is held at r²SCAN's lattice, and the host's sites and the distances between them are r²SCAN's. At each charge r²SCAN relaxed many starts in the small cell (sites, bonds made or broken, spins and random moves), and the best of those in the main cell. HSE06 then relaxed the best few at the charges that might be stable, with further starts where a carrier might settle on one atom. PBE0, whose gap is wider, relaxed HSE06's lowest states again. Charged cells have Kumagai and Oba's correction (Phys. Rev. B 89, 195205), by our own code, with the static permittivity. Band edges are the perfect crystal's in the same functional, a hybrid's from a coarse mesh plus r²SCAN's change to a fine one, and they aren't shifted to the measured gap. As a check of the size, r²SCAN's lowest structures were relaxed again in the large cell. There is no spin–orbit coupling, dispersion term or vibrational energy. Each run's spin is collinear and fixed. Open shells with no net spin were tried only on dangling bonds in a covalent crystal, or where some moments had turned over by themselves. Holes on separate anions were mostly tried only with parallel spins, so their net spin is undecided.", "known_error": "Against 60 measured levels of pairs, most of them in Si and none a deep one in an oxide, this method's HSE06 missed by 0.09 eV on average and by at most 0.42, so close levels or spins may be in the wrong order, and 14 of the 60 came out metastable or at or beyond a band's edge. Against 18 measured binding energies HSE06 missed by 0.21 eV on average and by at most 0.74, nearly always binding too strongly. Other functionals' values weren't checked against measurements. Levels in wide-gap oxides and nitrides are probably less sure, since they move with the share of exact exchange. The large cell moved about 95% of r²SCAN's levels and bindings by 0.09 eV or less, though it tends to move a layered host's further. Searching 61 defects again, with three times the random moves, found a lower state in HSE06 for 5 of them, by 0.2 to 0.5 eV, and at 7 of 183 stable charges.", "definitions": "The two parts are nearest neighbours of their kinds of site, except where an atom has left its site and joins them, and an interstitial lies beside its partner or on an atom beside it. A binding energy is the separate parts' energy less the pair's, so it's positive where they attract. At a fixed charge the parts share it in the cheapest way that their counted states allow, which may leave a hole (h⁺) or an electron (e⁻) to the crystal. At a given Fermi level each has its own stable charge, and electrons come and go at that level. A neutral defect is the lowest of its neutral state and its charged ones with their carriers given to the crystal, at the band's edge or self-trapped. Each charge has the lowest sites, shape and spin that were found for it, so a level may join states on unlike sites. Levels are thermodynamic. Stable charges, structures and unlabelled values are HSE06's. A level at or just beyond an edge is of a localised state, and may lie inside the real gap, above all where HSE06's is too narrow. Another functional's values are for the same charges, from its own valence band, and may lie outside its own gap. They're left out where no such state was obtained in it, or its lowest isn't counted. A state isn't counted if a carrier has over 30% of its weight spread on the far half of the atoms, so shallow, hydrogen-like levels are missing, and such a donor or acceptor shows as charged across the gap. Nor is one in which the host breaks down at an extreme charge, by joining its anions with more holes than the parts bring or by further atoms leaving their sites, though most that have a milder charge's shape do count, as do most pairs with v_O at +2. Such states weren't searched in full. A state's energy is its cell's less the perfect cell's, with its electrons exchanged at the valence band's top and no reservoir for its atoms. Its nearest atoms are in Å from its middle. An atom's moment is the spin in its share of the cell, which can be a neighbour's dangling bond's. A small v is a vacancy.", "notes_with_values_in_HSE06_unless_they_name_another_method": ["Some of these results are doubtful; see the notes after them."], "band_gap_eV": {"HSE06": 4.18, "PBE0": 4.9, "r2SCAN": 3.03}, "binding_energies": {"at_fixed_charge": [{"reaction": "C_O(+5) + Mg_Ga(0) → C_O–Mg_Ga(+5)", "doubt": "Undecided, since in HSE06 it would move by -1.3 eV with the rearranged states that aren't counted.", "binding_eV": {"HSE06": 3.95, "PBE0": 3.94}}, {"reaction": "C_O(+4) + Mg_Ga(-1) → C_O–Mg_Ga(+3)", "binding_eV": {"HSE06": 1.04, "PBE0": 1.04, "r2SCAN": 1.14}}, {"reaction": "C_O(+3) + Mg_Ga(-1) → C_O–Mg_Ga(+2)", "binding_eV": {"HSE06": 1.13, "PBE0": 1.13, "r2SCAN": 1.12, "r2SCAN_in_the_large_cell": 1.14}}, {"reaction": "C_O(+2) + Mg_Ga(-1) → C_O–Mg_Ga(+1)", "binding_eV": {"HSE06": 0.87, "PBE0": 0.87, "r2SCAN": 0.87, "r2SCAN_in_the_large_cell": 0.85}}, {"reaction": "C_O(+1) + Mg_Ga(-1) → C_O–Mg_Ga(0)", "binding_eV": {"HSE06": 0.4, "PBE0": 0.41, "r2SCAN": 0.37, "r2SCAN_in_the_large_cell": 0.38}}, {"reaction": "C_O(0) + Mg_Ga(-1) → C_O–Mg_Ga(-1)", "binding_eV": {"HSE06": -1.06, "PBE0": -1.06, "r2SCAN": -1.02, "r2SCAN_in_the_large_cell": -1.02}}, {"reaction": "C_O(-1) + Mg_Ga(-1) → C_O–Mg_Ga(-2)", "binding_eV": {"HSE06": -1.19, "PBE0": -1.19, "r2SCAN": -1.23, "r2SCAN_in_the_large_cell": -1.23}}], "by_fermi_level_in_HSE06": [{"fermi_level": "the host's own trapped hole's", "reaction": "C_O(+5) + Mg_Ga(+1) + e⁻ → C_O–Mg_Ga(+5)", "doubt": "Undecided, since in HSE06 it would move by -1.9 eV with the rearranged states that aren't counted.", "binding_eV": {"HSE06": 3.8}}, {"fermi_level": "mid-gap", "reaction": "C_O(+4) + Mg_Ga(-1) → C_O–Mg_Ga(+5) + 2 e⁻", "doubt": "Undecided, since in HSE06 it would move by +0.6 eV with the rearranged states that aren't counted.", "binding_eV": {"HSE06": 1.08}}, {"fermi_level": "the conduction band's bottom", "reaction": "C_O(-2) + Mg_Ga(-1) → C_O–Mg_Ga(-2) + e⁻", "binding_eV": {"HSE06": -1.41}}], "between_neutral_defects_in_HSE06": {"binding_eV": {"HSE06": 1.52}, "with_their_carriers_in_the_crystal": []}}, "stable_charges_in_HSE06": [5, 3, 2, 1, 0, -1, -2], "charge_transition_levels": [{"transition": "(+5/+3)", "above_valence_band_eV": {"HSE06": 2.11, "PBE0": 2.49}, "below_conduction_band_in_HSE06_eV": 2.08}, {"transition": "(+3/+2)", "above_valence_band_eV": {"HSE06": 2.37, "PBE0": 2.76, "r2SCAN": 1.41}, "below_conduction_band_in_HSE06_eV": 1.81}, {"transition": "(+2/+1)", "above_valence_band_eV": {"HSE06": 2.45, "PBE0": 2.83, "r2SCAN": 1.48, "r2SCAN_in_the_large_cell": 1.5}, "below_conduction_band_in_HSE06_eV": 1.73}, {"transition": "(+1/0)", "above_valence_band_eV": {"HSE06": 3.11, "PBE0": 3.5, "r2SCAN": 2.13, "r2SCAN_in_the_large_cell": 2.1}, "below_conduction_band_in_HSE06_eV": 1.07}, {"transition": "(0/-1)", "above_valence_band_eV": {"HSE06": 3.36, "PBE0": 3.75, "r2SCAN": 2.5, "r2SCAN_in_the_large_cell": 2.5}, "below_conduction_band_in_HSE06_eV": 0.82}, {"transition": "(-1/-2)", "above_valence_band_eV": {"HSE06": 3.82, "PBE0": 4.2, "r2SCAN": 2.81, "r2SCAN_in_the_large_cell": 2.84}, "below_conduction_band_in_HSE06_eV": 0.36}], "levels_of_metastable_charges_between": [{"transition": "(+5/+4)", "above_valence_band_eV": {"HSE06": 2.33}, "below_conduction_band_in_HSE06_eV": 1.86}, {"transition": "(+4/+3)", "above_valence_band_eV": {"HSE06": 1.89, "r2SCAN": 0.97}, "below_conduction_band_in_HSE06_eV": 2.29}], "parts_alone": {"C_O": {"stable_charges_in_HSE06": [5, 4, 0, -1, -2], "charge_transition_levels": [{"transition": "(+5/+4)", "above_valence_band_eV": {"HSE06": 0.52, "PBE0": 0.91, "r2SCAN": -0.32, "r2SCAN_in_the_large_cell": -0.35}, "below_conduction_band_in_HSE06_eV": 3.66}, {"transition": "(+4/0)", "above_valence_band_eV": {"HSE06": 2.3, "PBE0": 2.68, "r2SCAN": 1.34, "r2SCAN_in_the_large_cell": 1.34}, "below_conduction_band_in_HSE06_eV": 1.89}, {"transition": "(0/-1)", "above_valence_band_eV": {"HSE06": 3.69, "PBE0": 4.07, "r2SCAN": 2.6, "r2SCAN_in_the_large_cell": 2.63}, "below_conduction_band_in_HSE06_eV": 0.49}, {"transition": "(-1/-2)", "above_valence_band_eV": {"HSE06": 3.96, "PBE0": 4.36, "r2SCAN": 3.24, "r2SCAN_in_the_large_cell": 3.24}, "below_conduction_band_in_HSE06_eV": 0.22}], "levels_of_metastable_charges_between": [{"transition": "(+4/+3)", "above_valence_band_eV": {"HSE06": 2.46, "PBE0": 2.84, "r2SCAN": 1.39, "r2SCAN_in_the_large_cell": 1.42}, "below_conduction_band_in_HSE06_eV": 1.73}, {"transition": "(+3/+2)", "above_valence_band_eV": {"HSE06": 2.19, "PBE0": 2.58, "r2SCAN": 1.23, "r2SCAN_in_the_large_cell": 1.21}, "below_conduction_band_in_HSE06_eV": 1.99}, {"transition": "(+2/+1)", "above_valence_band_eV": {"HSE06": 2.64, "PBE0": 3.03, "r2SCAN": 1.64, "r2SCAN_in_the_large_cell": 1.64}, "below_conduction_band_in_HSE06_eV": 1.54}, {"transition": "(+1/0)", "above_valence_band_eV": {"HSE06": 1.9, "PBE0": 2.29, "r2SCAN": 1.11, "r2SCAN_in_the_large_cell": 1.1}, "below_conduction_band_in_HSE06_eV": 2.28}]}, "Mg_Ga": {"stable_charges_in_HSE06": [1, 0, -1], "charge_transition_levels": [{"transition": "(+1/0)", "above_valence_band_eV": {"HSE06": 0.39, "PBE0": 0.77}, "below_conduction_band_in_HSE06_eV": 3.79}, {"transition": "(0/-1)", "above_valence_band_eV": {"HSE06": 0.79, "PBE0": 1.18, "r2SCAN": 0.24, "r2SCAN_in_the_large_cell": 0.24}, "below_conduction_band_in_HSE06_eV": 3.4}]}}, "states": [{"method": "HSE06", "charge": 5, "stable_for_fermi_levels_eV": [0.0, 2.11], "net_spin_μB": 0, "structure": "One C lies 0.63 Å from a 4-fold site of Ga, with 3 O at 1.27 to 1.29 Å and 1 Mg at 2.42 Å. One Mg lies between the sites, with 5 O at 1.86 to 2.25 Å, 1 C at 2.42 Å and 1 Ga at 2.47 Å. A 4-fold site of O is empty, 2.46 Å from the C and 2.47 Å from the Mg. Those two atoms are 2.42 Å apart. Of the host's other atoms, these have drawn together: Ga–O from 3.30 to 2.09 Å. Of the host's other atoms, these have drawn apart: O–Ga from 2.08 to 2.85 Å and Ga–O from 1.94 to 2.67 Å.", "energy_eV": {"HSE06": 2167.01}, "of_which_Kumagai_Oba_correction_eV": 3.233, "nearest_atoms": ["C 1.17 0.65 -0.43", "Mg -0.53 -1.05 -0.78", "O 1.44 -0.46 0.12", "O 1.59 1.75 0.06", "O 0.36 0.62 -1.44", "O -2.38 -1.01 -0.71", "O 0.40 -2.44 -1.81", "O -0.44 -2.18 0.88", "Ga -0.73 -1.25 2.65", "Ga -0.83 2.06 2.77", "Ga -2.88 0.46 0.55", "O -1.02 0.38 3.63", "Ga 1.25 -2.64 -0.16", "O -2.61 -1.04 1.87", "O -2.67 1.84 1.96", "O 3.30 -2.47 -0.56"], "next_state_found": {"method": "HSE06", "higher_by_eV": {"HSE06": 0.03}, "net_spin_μB": 0, "structure": "One C lies 0.60 Å from a 4-fold site of Ga, with 3 O at 1.27 to 1.28 Å. One Mg lies between the sites, with 5 O at 1.85 to 2.20 Å and 1 Ga at 2.54 Å. A 4-fold site of O is empty, 2.45 Å from the C and 2.83 Å from the Mg. Those two atoms are 2.66 Å apart. Of the host's other atoms, these have drawn apart: O–Ga from 2.08 to 3.02 Å and Ga–O from 1.94 to 2.69 Å."}}, {"method": "HSE06", "charge": 4, "stable_for_fermi_levels_eV": null, "net_spin_μB": 1, "structure": "One C lies 0.60 Å from a 4-fold site of Ga, with 3 O at 1.27 to 1.29 Å and 1 Mg at 2.36 Å. One Mg lies between the sites, with 5 O at 1.86 to 2.08 Å, 1 C at 2.36 Å and 1 Ga at 2.43 Å. A 3-fold site of O is empty, 2.40 Å from the C and 2.38 Å from the Mg. Those two atoms are 2.36 Å apart. Of the host's other atoms, these have drawn apart: Ga–O from 1.94 to 2.64 Å and Ga–O from 2.01 to 2.71 Å. Its largest moments, in μB, are 0.46 on Ga.", "energy_eV": {"HSE06": 2169.339}, "of_which_Kumagai_Oba_correction_eV": 2.044}, {"method": "HSE06", "charge": 3, "stable_for_fermi_levels_eV": [2.11, 2.37], "net_spin_μB": 0, "structure": "One Mg lies on a 6-fold site of Ga, with 5 O at 1.95 to 2.12 Å. One C lies between the sites, with 2 O at 1.26 to 1.30 Å and 1 Ga at 2.05 Å. A 3-fold site of O is empty, 2.20 Å from the Mg and 1.70 Å from the C. Those two atoms are 3.86 Å apart. Of the host's other atoms, these have drawn together: Ga–Ga from 3.61 to 2.80 Å. Of the host's other atoms, these have drawn apart: O–Ga from 1.94 to 2.62 Å, Ga–O from 1.83 to 2.91 Å and Ga–O from 1.94 to 3.00 Å.", "energy_eV": {"HSE06": 2171.228}, "of_which_Kumagai_Oba_correction_eV": 1.239, "nearest_atoms": ["Mg -0.53 -1.56 1.16", "C 0.66 1.43 -0.97", "O 0.16 2.38 -0.31", "O 1.94 1.43 -1.14", "O -2.39 -1.37 0.60", "O -0.63 -3.04 2.46", "O -0.08 -2.96 -0.18", "Ga -0.55 0.25 -2.14", "O 1.41 -1.31 1.66", "O -0.67 0.15 2.40", "Ga -0.67 1.71 1.39", "Ga -0.94 3.24 -2.85"], "next_state_found": {"method": "HSE06", "higher_by_eV": {"HSE06": 0.04}, "net_spin_μB": 0, "structure": "One O lies between the sites, with 1 C at 1.39 Å, 1 Ga at 1.87 Å, 1 Mg at 1.97 Å and 2 O at 2.20 to 2.21 Å. One C lies between the sites, with 3 O at 1.39 to 1.45 Å, 1 Ga at 2.09 Å and 1 Mg at 2.49 Å. One Mg lies 0.39 Å from a 6-fold site of Ga, with 5 O at 1.87 to 2.22 Å and 1 C at 2.49 Å. A 4-fold site of O is empty, 1.32 Å from the O, 2.30 Å from the C and 2.24 Å from the Mg. A 4-fold site of O is empty, 1.36 Å from the O, 1.65 Å from the C and 2.27 Å from the Mg. The two empty sites are 2.65 Å apart. Of the host's other atoms, these have drawn together: Ga–Ga from 3.62 to 2.76 Å and Ga–O from 3.30 to 2.06 Å. Of the host's other atoms, these have drawn apart: O–Ga from 2.08 to 2.84 Å and O–Ga from 2.08 to 2.73 Å."}}, {"method": "HSE06", "charge": 2, "stable_for_fermi_levels_eV": [2.37, 2.45], "net_spin_μB": 1, "structure": "One Mg lies on a 6-fold site of Ga, with 5 O at 1.95 to 2.11 Å. One C lies between the sites, with 2 O at 1.37 to 1.40 Å and 1 Ga at 2.01 Å. A 3-fold site of O is empty, 2.16 Å from the Mg and 1.53 Å from the C. Those two atoms are 3.64 Å apart. Of the host's other atoms, these have drawn apart: O–Ga from 1.94 to 2.58 Å and Ga–O from 1.94 to 2.95 Å. Its largest moments, in μB, are 0.64 on C and 0.10 on O.", "energy_eV": {"HSE06": 2173.599}, "of_which_Kumagai_Oba_correction_eV": 0.536, "nearest_atoms": ["Mg -0.50 -1.50 1.11", "C 0.62 1.33 -0.89", "O 1.95 1.44 -1.16", "O 0.09 2.57 -0.50", "O -2.37 -1.32 0.57", "Ga -0.54 0.25 -2.13", "O -0.61 -2.98 2.43", "O -0.06 -2.92 -0.22", "O 1.44 -1.29 1.65", "O -0.64 0.21 2.35", "Ga -0.57 1.74 1.25", "Ga -0.67 3.16 -2.19", "Ga 2.83 1.67 0.55"], "next_state_found": {"method": "HSE06", "higher_by_eV": {"HSE06": 0.06}, "net_spin_μB": 1, "structure": "One O lies between the sites, with 1 C at 1.36 Å, 1 Ga at 1.96 Å, 1 Mg at 2.03 Å and 1 O at 2.28 Å. One C lies 0.90 Å from a 3-fold site of O, with 2 O at 1.36 to 1.37 Å and 1 Ga at 2.04 Å. One Mg lies on a 6-fold site of Ga, with 5 O at 1.91 to 2.14 Å. A 4-fold site of O is empty, 1.45 Å from the O, 2.79 Å from the C and 2.09 Å from the Mg. Of the host's other atoms, these have drawn apart: O–Ga from 1.94 to 3.04 Å. Its largest moments, in μB, are 0.48 on C and 0.12 on O."}}, {"method": "HSE06", "charge": 1, "stable_for_fermi_levels_eV": [2.45, 3.11], "net_spin_μB": 0, "structure": "One O lies between the sites, with 1 C at 1.27 Å and 2 Ga at 2.00 to 2.44 Å. One C lies 0.93 Å from a 3-fold site of O, with 1 O at 1.27 Å and 2 Ga at 2.00 to 2.08 Å. One Mg lies on a 6-fold site of Ga, with 5 O at 1.96 to 2.09 Å. A 3-fold site of O is empty, 1.04 Å from the O, 2.22 Å from the C and 4.93 Å from the Mg.", "energy_eV": {"HSE06": 2176.049}, "of_which_Kumagai_Oba_correction_eV": 0.124, "nearest_atoms": ["O 0.68 0.59 -0.41", "C -0.51 0.27 -0.13", "Mg -1.49 -2.00 1.56", "O -3.35 -1.86 0.99", "Ga 1.86 1.11 1.11", "Ga -1.56 -0.37 -1.71", "O -1.58 -3.51 2.86", "O -1.05 -3.43 0.21", "O 0.48 -1.83 2.07", "Ga -1.43 1.20 1.49", "O -1.60 -0.32 2.80", "Ga 1.70 -0.55 -2.32", "Ga 1.73 2.83 -2.39", "O 1.86 1.14 -3.47", "O -1.09 2.73 0.21", "O 1.33 -1.94 -1.04"], "next_state_found": {"method": "HSE06", "higher_by_eV": {"HSE06": 0.25}, "net_spin_μB": 0, "structure": "One Mg lies on a 6-fold site of Ga, with 5 O at 1.96 to 2.10 Å. One C lies between the sites, with 2 O at 1.44 to 1.48 Å and 2 Ga at 2.00 to 2.01 Å. A 3-fold site of O is empty, 2.18 Å from the Mg and 1.43 Å from the C. Those two atoms are 3.55 Å apart. Of the host's other atoms, these have drawn apart: O–Ga from 1.94 to 2.82 Å and Ga–O from 1.94 to 2.65 Å."}}, {"method": "HSE06", "charge": 0, "stable_for_fermi_levels_eV": [3.11, 3.36], "net_spin_μB": 1, "structure": "One C lies 0.83 Å from a 3-fold site of O, with 1 O at 1.42 Å and 2 Ga at 1.93 to 2.03 Å. One Mg lies on a 6-fold site of Ga, with 5 O at 1.98 to 2.10 Å. Those two atoms are 2.75 Å apart. Of the host's other atoms, these have drawn apart: O–Ga from 1.94 to 3.05 Å. Its largest moments, in μB, are 0.70 on C and 0.13 on O.", "energy_eV": {"HSE06": 2179.16}, "of_which_Kumagai_Oba_correction_eV": 0, "nearest_atoms": ["C 0.45 1.03 -0.79", "Mg -0.45 -1.03 0.79", "O 1.73 1.49 -1.21", "Ga -0.60 0.54 -2.33", "O -2.38 -0.95 0.30", "O -0.08 -2.54 -0.49", "Ga -0.40 2.09 0.71", "O 1.48 -0.97 1.44", "O -0.62 -2.58 2.15", "O -0.61 0.59 2.12"], "next_state_found": {"method": "HSE06", "higher_by_eV": {"HSE06": 0.46}, "net_spin_μB": 1, "structure": "One O lies between the sites, with 1 C at 1.41 Å, 1 Ga at 1.90 Å and 1 Mg at 2.03 Å. One C lies 0.40 Å from a 3-fold site of O, with 1 O at 1.41 Å, 2 Ga at 1.96 to 1.99 Å and 1 Mg at 2.27 Å. One Mg lies on a 6-fold site of Ga, with 5 O at 1.91 to 2.15 Å and 1 C at 2.27 Å. A 4-fold site of O is empty, 1.26 Å from the O, 2.61 Å from the C and 2.15 Å from the Mg. Its largest moments, in μB, are 0.71 on C and 0.12 on O."}}, {"method": "HSE06", "charge": -1, "stable_for_fermi_levels_eV": [3.36, 3.82], "net_spin_μB": 0, "structure": "One C lies 0.61 Å from a 3-fold site of O, with 1 O at 1.64 Å, 2 Ga at 1.91 Å and 1 Mg at 2.12 Å. One Mg lies on a 6-fold site of Ga, with 5 O at 2.03 to 2.21 Å and 1 C at 2.12 Å. Those two atoms are 2.12 Å apart.", "energy_eV": {"HSE06": 2182.522}, "of_which_Kumagai_Oba_correction_eV": 0.177, "nearest_atoms": ["C 1.05 0.00 -0.13", "Mg -1.05 0.00 0.13", "O 1.42 0.00 -1.72", "Ga 1.92 -1.49 0.67", "Ga 1.92 1.49 0.68", "O -1.38 1.60 1.33", "O -2.94 0.01 -0.62", "O -1.38 -1.60 1.33", "O -0.88 -1.66 -1.32", "O -0.88 1.67 -1.32"], "next_state_found": {"method": "HSE06", "higher_by_eV": {"HSE06": 0.61}, "net_spin_μB": 2, "structure": "One C lies on a 4-fold site of O, with 3 Ga at 1.90 to 2.11 Å and 1 Mg at 2.37 Å. One Mg lies on a 6-fold site of Ga, with 5 O at 1.98 to 2.16 Å and 1 C at 2.37 Å. Those two atoms are 2.37 Å apart. Its largest moments, in μB, are 1.45 on C."}}, {"method": "HSE06", "charge": -2, "stable_for_fermi_levels_eV": [3.82, 4.18], "net_spin_μB": 1, "structure": "One C lies on a 4-fold site of O, with 3 Ga at 1.88 to 1.96 Å and 1 Mg at 2.34 Å. One Mg lies on a 6-fold site of Ga, with 5 O at 2.00 to 2.18 Å and 1 C at 2.34 Å. Those two atoms are 2.34 Å apart. Its largest moments, in μB, are 0.76 on C.", "energy_eV": {"HSE06": 2186.343}, "of_which_Kumagai_Oba_correction_eV": 0.658, "nearest_atoms": ["C 0.09 0.87 -0.77", "Mg -0.09 -0.87 0.77", "Ga 1.51 0.69 -2.00", "Ga -1.71 0.63 -1.43", "Ga -0.05 2.11 0.74", "O -0.43 -2.47 1.93", "O 1.91 -0.84 1.06", "O -0.50 0.71 1.98", "O -2.01 -0.94 -0.01", "O 0.12 -2.45 -0.72", "O -2.00 2.37 0.05"], "next_state_found": {"method": "HSE06", "higher_by_eV": {"HSE06": 0.05}, "net_spin_μB": 1, "structure": "One C lies on a 4-fold site of O, with 3 Ga at 1.87 to 1.96 Å and 1 Mg at 2.26 Å. One Mg lies on a 6-fold site of Ga, with 5 O at 1.97 to 2.17 Å and 1 C at 2.26 Å. Those two atoms are 2.26 Å apart. Its largest moments, in μB, are 0.76 on C."}}, {"method": "HSE06", "charge": -3, "stable_for_fermi_levels_eV": null, "net_spin_μB": 0, "structure": "One C lies 0.72 Å from a 3-fold site of O, with 4 Ga at 1.91 to 2.28 Å and 1 Mg at 2.25 Å. One Mg lies on a 6-fold site of Ga, with 5 O at 2.01 to 2.15 Å and 1 C at 2.25 Å. Those two atoms are 2.25 Å apart.", "energy_eV": {"HSE06": 2191.148}, "of_which_Kumagai_Oba_correction_eV": 1.378}], "search": {"charges_tried": [-5, -4, -3, -2, -1, 0, 1, 2, 3, 4, 5, 6, 7], "r2SCAN_relaxations_in_the_small_cell": 637, "r2SCAN_relaxations_in_the_main_cell": 80, "HSE06_relaxations": 41}, "host_crystal": {"lattice": "relaxed in r²SCAN", "primitive_cell_Å": ["0.0000 3.0389 0.0000", "-1.3883 0.0000 5.6397", "6.1273 -1.5195 0.0024"], "atoms_Å": ["Ga 0.7000 0.0000 1.6630", "Ga 4.0390 1.5195 3.9792", "Ga 3.9246 0.0000 1.0480", "Ga 0.8144 1.5195 4.5941", "O 1.1667 0.0000 3.4363", "O 3.5723 1.5195 2.2059", "O 2.0360 0.0000 0.3591", "O 2.7030 1.5195 5.2830", "O 5.0319 0.0000 4.2674", "O -0.2929 1.5195 1.3748"], "static_permittivity_in_r2SCAN_xx_yy_zz": [10.2, 10.4, 12.2], "supercells": {"small": {"atoms": 80, "nearest_image_Å": 9.5}, "main": {"atoms": 170, "nearest_image_Å": 12.6, "matrix": [[-2, -2, -1], [-4, 1, 0], [1, -1, -2]], "k_point": [0.23, -0.188, -0.083]}, "large": {"atoms": 340, "nearest_image_Å": 16.3}}}, "notes_on_the_results": {"notes_with_values_in_HSE06_unless_they_name_another_method": ["C_O–Mg_Ga(+5) has rearranged so that the C lies 0.63 Å from a site of Ga, so its binding and levels aren't those of a plain pair on nearest sites.", "C_O–Mg_Ga(+5) has a charge correction of 3.2 eV, so its energy is less sure.", "C_O–Mg_Ga(+5) fits a point charge poorly, so its correction may be off by 0.2 eV, by a rough estimate.", "C_O–Mg_Ga(+1) has more of the host's atoms off their sites than at -3, so its further carriers may be held by the rearranged host as much as by the defect.", "C_O–Mg_Ga(+3) has a state in which atoms of the host have joined or left their sites, which isn't counted, whether the host or a guest holds the further holes. It would lie under the less positive charges for a Fermi level below 2.48 eV. The state that is given lies 0.14 eV above it.", "C_O–Mg_Ga(+5) has a state in which atoms of the host have joined or left their sites, which isn't counted, whether the host or a guest holds the further holes. It would lie under the less positive charges for a Fermi level below 2.39 eV. The state that is given lies 0.59 eV above it.", "C_O(+5) has a charge correction of 3.4 eV, so its energy is less sure.", "C_O(+5) fits a point charge poorly, so its correction may be off by 0.2 eV, by a rough estimate.", "C_O(+2) has more of the host's atoms off their sites than at -2, so its further carriers may be held by the rearranged host as much as by the defect.", "C_O(+6) has a state in which atoms of the host have joined or left their sites, which isn't counted, whether the host or a guest holds the further holes. It would lie under the less positive charges for a Fermi level below 1.61 eV.", "In HSE06 the host traps a hole by itself, 0.24 eV from the band's edge, so a further one that a defect holds no more than 0.05 eV deeper isn't counted."]}, "run_times": ["search of many r²SCAN relaxations, four at a time, in the small cell, 16 runs (80 atoms): 470 to 2,112 s each on 16 vCPUs (AMD EPYC).", "r²SCAN relaxation, in the main cell, 82 runs: 52 to 394 s each on 8 vCPUs (AMD EPYC, Intel Xeon).", "HSE06 band edges, in the primitive cell (10 atoms): 16 s on 32 vCPUs (AMD EPYC).", "r²SCAN band edges, in the primitive cell, 2 runs (10 atoms): 4 to 44 s each on 32 vCPUs (AMD EPYC).", "HSE06 relaxation, in the main cell, 42 runs: 7 to 24 s each on one H100.", "r²SCAN relaxation, in the large cell: 58 s on 32 vCPUs (AMD EPYC).", "r²SCAN relaxation, in the large cell, 8 runs: 7 to 12 s each on one H100.", "PBE0 relaxation, in the main cell, 9 runs: 6 to 12 s each on one H100.", "PBE0 band edges, in the primitive cell (10 atoms): 13 s on 32 vCPUs (AMD EPYC)."]}